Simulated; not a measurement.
{"film": "amorphous In–Zn oxide (In:Zn = 1:1)", "defect": "two H in an oxygen vacancy", "method": "Plane-wave PAW DFT in VASP 6.6.1, with the potentials In_d, Ga_d_GW, Zn, O and H, at 450 eV, in a periodic amorphous cell of about 72 metal atoms, made self-consistent at the one k-point (¼, ¼, ¼). Each run begins with a rough one in PBEsol, which in a charged cell gives a BRMIX warning, as it starts from neutral atoms. Every run is a single point at a structure that r²SCAN relaxed in our DFT code, in a cell that a learned potential had quenched. A defect's structure is a minimum from a search about one site. It needn't be the lowest there, nor its charge the stable one. The cell has one defect for about 100 O, and a uniform background cancels any charge. Its O are matched to the perfect film's by the least movement, which also names any vacant site, and a distance from the defect is from the nearest of that site and its H. r²SCAN and LAK are meta-GGAs, and HSE06 is a screened hybrid. A quadrupole coupling, as NMR sees it, is C_Q = eQV_zz/h, where V_zz is the largest principal value in size of the electric field gradient at the nucleus, with the atoms at rest and no spin. η is that tensor's asymmetry, from 0 to 1, and near 1 the sign of C_Q means little. Q is 2.85783 for ²H, −25.58 for ¹⁷O, 772 for ¹¹⁵In, 107 for ⁷¹Ga and 122 for ⁶⁷Zn, in mb (Pyykkö, Mol. Phys. 116, 1328, 2018), the last good to 8%. The cores are frozen, so their polarisation is left out. The atoms described are any H, any hydroxyl's O, the nearest metal to any H on metal and, where electrons are trapped, the nearby metal or pair of metals whose spheres gain most s electrons in r²SCAN. Beside an H, those must also match the metals that hold the electrons in our DFT code. If that leaves no O or no metal, the most changed one is added, which is that within 4 Å whose 1s level the defect moves most, up or down. In, Ga and Zn count as bonded to O within 2.65, 2.35 and 2.5 Å, and to H within 2.45, 2.2 and 2.25, and H to O within 1.3.", "film's_making": "The film is modelled by 7 cubic, periodic and stoichiometric cells of 162 atoms, with no surface and no hydrogen of their own. A learned potential cooled each from a melt, at 10 K/ps from 1,900 to 700 K, at no pressure. 5 more of this film's cells were dropped for beginning to crystallise. r²SCAN relaxed the cells to zero pressure, though a cube keeps a shear stress of about 1 GPa, and aged them: it put a vacancy (neutral, and +2) or a proton at each O, or a hydride beside each metal atom, relaxed, undid that and relaxed again, and kept any form that was over 0.04 eV lower with no O–O or metal–metal bond. A wider search can still find lower ones. A sputtered or ALD film isn't made so, and its structure may differ.", "known_errors": "Against PySCF's r²SCAN with all electrons in 11 small molecules, the gradients at In, Ga and Zn were on average 10 to 12% too small with the usual potentials, and 2 to 4% with semicore ones, which free the next s and p shells. With either they were about 4% too small at O, and 3% too large at H. In four cells of amorphous InGaZnO₄, semicore potentials raised In's by 10%, Ga's by 9% and Zn's by 4%. No value here is corrected for that. In five defects' cells with the usual potentials, a cutoff of 600 eV or four k-points moved an element's in r²SCAN by under 1% on average. No larger cell was tried, and no second code has repeated a film.", "lab_check": "Against seven measured couplings of Zn, Ga and O in crystalline oxides and hydroxides, r²SCAN's median miss was 20%, which misses our bar of 15%, LAK's 20% and HSE06's 18%. r²SCAN's were 20 to 26% too small at three Ga, 43% at the one Zn, and up to 17% too large at three O. With semicore potentials, which we tried afterwards, its median miss was 18%. We found none at In or H, or in a film.", "series": "Quadrupole couplings: pairs of H in oxygen vacancies in amorphous In–Zn oxide (In:Zn = 1:1)", "cell": {"name": "cell 6, site 82", "atoms_with_no_defect": "In36 Zn36 O90", "side_Å": 12.78, "film's_density_g/cm³": 6.32}, "charge": "0", "hydrogen_is": "two H on metals", "metals_about_the_vacant_site_in_the_perfect_film": "In3", "atoms_within_4_Å_of_the_defect_or_described_below,_by_their_numbers_in_this_cell,_xyz_in_Å": "the vacant site: 0.63 -0.13 -0.47; H 161: 0.00 0.00 0.00; H 162: 0.73 -2.30 -1.40; Zn 50: 1.05 -3.32 -0.13; In 28: 1.83 -1.04 -2.36; In 1: -0.43 1.05 -1.58; In 33: 0.59 -0.47 1.80; O 160: 1.70 0.99 -1.79; Zn 51: -2.47 -0.17 0.56; Zn 61: -1.16 -4.07 -1.52; O 149: -1.40 -1.25 1.89; O 100: -0.03 -0.47 -3.25; O 89: -2.03 -2.36 -1.79; O 123: 2.29 -2.54 -3.74; O 157: 3.51 -1.69 -1.11; O 82: 0.17 1.57 2.39; O 75: -0.72 -3.99 0.42; O 145: 1.71 -2.21 1.30; O 85: 2.15 -4.75 -0.85; O 142: -2.54 0.50 -1.34; O 143: -0.96 2.81 -0.31; O 74: -0.07 -4.84 -3.08; In 3: 3.60 -3.64 -2.09; Zn 71: -1.39 2.42 1.68; O 92: 2.76 0.24 2.06; Zn 67: 3.46 -1.33 0.81; In 25: -1.59 -1.81 -3.75; Zn 54: 0.97 -3.83 -4.45; O 112: 2.33 2.99 0.30; O 116: -3.09 1.59 1.19; Zn 46: -2.25 -2.97 1.16; In 2: 3.44 1.77 -2.41; O 122: -0.87 2.13 -3.37; In 15: 2.17 2.33 2.36", "about_this_form": ["The film doesn't go back once this defect is undone, so its changes include a lasting rearrangement."], "nuclei": [{"nucleus": "²H of atom 161", "is": "an H on metal", "neighbours_(and_how_many_O_each_metal_has)": "In at 1.95 Å (5 O), In at 1.95 Å (5 O); nearest O at 2.66 and 2.67 Å", "C_Q_MHz": {"r²SCAN": 0.058, "LAK": 0.061, "HSE06": 0.061}, "η": {"r²SCAN": 0.05, "LAK": 0.05, "HSE06": 0.05}}, {"nucleus": "²H of atom 162", "is": "an H on metal", "neighbours_(and_how_many_O_each_metal_has)": "Zn at 1.67 Å (3 O), In at 1.93 Å (5 O); nearest O at 2.71 and 2.79 Å", "C_Q_MHz": {"r²SCAN": 0.063, "LAK": 0.065, "HSE06": 0.065}, "η": {"r²SCAN": 0.29, "LAK": 0.29, "HSE06": 0.29}}, {"nucleus": "¹⁷O of atom 85", "is": "the most changed O within 4 Å", "neighbours_(and_how_many_O_each_metal_has)": "Zn at 1.94 Å (3 O), Zn at 2.00 Å (4 O), In at 2.21 Å (6 O), In at 2.25 Å (6 O)", "from_the_defect_Å": 2.89, "in_the_perfect_film": "Zn at 1.88 Å (4 O), Zn at 2.04 Å (4 O), In at 2.15 Å (6 O), In at 2.23 Å (6 O)", "moved_from_there_Å": 0.12, "in_the_perfect_film_in_r²SCAN": {"C_Q_MHz": -1.28, "η": 0.57}, "C_Q_MHz": {"r²SCAN": 1.4, "LAK": 1.35, "HSE06": 1.38}, "η": {"r²SCAN": 0.77, "LAK": 0.7, "HSE06": 0.85}}, {"nucleus": "¹¹⁵In of atom 1", "is": "the nearest metal to an H on metal", "neighbours": "O at 2.13, 2.14, 2.19, 2.23 and 2.29 Å; H at 1.95 Å; nearest metal Zn at 3.12 Å", "from_the_defect_Å": 1.94, "in_the_perfect_film": "O at 2.12, 2.12, 2.20, 2.22, 2.24 and 2.30 Å; nearest metal Zn at 3.08 Å", "moved_from_there_Å": 0.21, "in_the_perfect_film_in_r²SCAN": {"C_Q_MHz": -163, "η": 0.58}, "C_Q_MHz": {"r²SCAN": 167, "LAK": 165, "HSE06": 176}, "η": {"r²SCAN": 0.17, "LAK": 0.18, "HSE06": 0.14}}, {"nucleus": "⁶⁷Zn of atom 50", "is": "the nearest metal to an H on metal", "neighbours": "O at 1.93, 1.94 and 1.97 Å; H at 1.67 Å; nearest metal Zn at 2.72 Å", "from_the_defect_Å": 1.67, "in_the_perfect_film": "O at 1.88, 1.90, 1.94 and 2.18 Å; nearest metal Zn at 2.66 Å", "moved_from_there_Å": 0.78, "in_the_perfect_film_in_r²SCAN": {"C_Q_MHz": 34.5, "η": 0.42}, "C_Q_MHz": {"r²SCAN": -10.1, "LAK": -10.0, "HSE06": -10.1}, "η": {"r²SCAN": 0.6, "LAK": 0.57, "HSE06": 0.58}}], "other_atoms_within_4_Å": {"columns": "the atom (and its neighbours), its distance from the defect in Å, C_Q in MHz in the perfect film in r²SCAN, the same here in r²SCAN, LAK and HSE06, and η here in r²SCAN", "rows": ["In 28 (5 O and 1 H, was 5 O) 1.93 284 218 214 230 0.74", "In 33 (5 O and 1 H, was 6 O) 1.95 -77 98 96 104 0.60", "O 160 (In3, was In4) 2.03 -4.52 6.07 5.67 6.35 0.59", "Zn 51 (4 O) 2.53 21.5 20.8 21.2 21.2 0.73", "Zn 61 (4 O) 2.59 17.5 14.6 15.0 15.0 0.49", "O 149 (InZn3) 2.67 1.61 1.16 1.08 1.21 0.40", "O 100 (In3Zn) 2.71 2.34 -1.68 1.56 -1.82 0.95", "O 89 (In2Zn) 2.79 5.09 5.26 4.93 5.49 0.27", "O 123 (In3Zn) 2.82 -2.75 2.97 2.76 3.08 0.27", "O 157 (In3Zn) 2.86 1.85 2.03 1.98 2.01 0.80", "O 82 (In2Zn2) 2.87 2.05 1.97 1.81 2.10 0.69", "O 75 (Zn4) 2.88 2.83 2.94 2.78 3.07 0.47", "O 145 (InZn3) 2.88 -1.68 1.29 1.26 1.36 0.49", "O 142 (In2Zn, was In3Zn) 2.91 1.40 1.43 1.37 1.52 0.32", "O 143 (In3Zn) 2.98 -1.86 -2.45 -2.32 -2.60 0.53", "O 74 (In2Zn2) 3.14 1.80 1.54 1.43 1.63 0.74", "In 3 (6 O) 3.25 144 170 169 179 0.77", "Zn 71 (4 O) 3.26 21.0 21.3 21.7 21.5 0.76", "O 92 (In3Zn2) 3.33 1.24 0.73 -0.65 0.81 0.92", "Zn 67 (4 O) 3.33 30.4 31.6 32.2 31.9 0.47", "In 25 (5 O) 3.33 -160 157 155 164 0.76", "Zn 54 (4 O) 3.42 -8.5 13.5 13.9 13.8 0.06", "O 112 (In2Zn) 3.63 4.01 3.65 3.44 3.80 0.17", "O 116 (In2Zn2) 3.68 -1.49 -1.33 -1.20 -1.45 0.64", "Zn 46 (4 O) 3.90 34.4 35.4 36.1 35.5 0.16", "In 2 (4 O) 3.90 -319 -307 -304 -329 0.76", "O 122 (In2Zn2) 3.97 2.31 3.38 3.25 3.50 0.48", "In 15 (6 O) 3.97 -63 110 108 116 0.36"]}, "run_times": ["r²SCAN ground state, with core levels and field gradients, in VASP, 2 runs (162 to 163 atoms): 517 to 661 s each on 16 vCPUs (AMD EPYC, Intel Xeon).", "LAK ground state, with core levels and field gradients, in VASP (163 atoms): 534 s on 16 vCPUs (AMD EPYC).", "HSE06 ground state, with core levels and field gradients, in VASP (163 atoms): 3,121 s on 16 vCPUs (AMD EPYC)."]}